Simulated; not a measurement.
{"series": "Core levels after a step on several surfaces: first SiH(NMe₂)₃ binds at X–H and loses NMe₂ as HNMe₂; and in this step one grafted NMe₂ takes a hydrogen from another and leaves as HNMe₂", "what_changes": "the surface", "about": "These values are gathered from the members' own records, and the series may have further members that aren't given here. A pair of members is compared in the methods that have both. The methods disagree on it if two put it in opposite orders, each by more than any stated margin, and it's otherwise too close to tell if one is within that margin. Signs are counted likewise. A percentage is null where the mean size is within the margin. Agreement between methods doesn't show that they're right.", "quantities": [{"quantity": "Si 2p3/2 binding energy from the clean face's vacuum level, in eV", "methods_and_checks": ["Plane-wave PAW DFT in VASP 6.6.1, as the difference of total energies with and without a core hole, corrected on a surface for the hole's periodic images. Each functional takes the same structure, which r²SCAN+rVV10 in our DFT code relaxed, mostly from a learned potential's proposal. Each element's binding energies are tied to one measured line, so the functionals' agreement on their size shows little, and it's their changes between members that test them. The runs have a frozen core, and on our test molecules r²SCAN's 2p shifts of Al, Si, P and S were on average 6 to 7% larger than all-electron PySCF's, by up to 0.6 eV, and some metals' were off by as large a share or more. A small shift whose initial- and final-state parts nearly cancel can be off by a larger one. A member with unlike atoms of an element gives the sort that its note names. Unless the quantity names an element, that atom can be of another element from one member to the next, as the one that binds comes first. Outside metals each face has its own zero, its vacuum level, so a change of binding energy between faces includes that of their potentials, and spectra wouldn't show it as it stands. Members can differ in their site and coverage, and their own records have the known errors."], "members": [{"member": "amorphous SiO₂ with 4.1 OH per nm²", "note": "2p3/2 of Si in C2H6NSi, bonded to H, N and C, and to O of the surface; its own record has a doubt; its sort is unchecked against measurements", "r²SCAN": 107.7, "HSE06": 107.76, "PBEsol": 107.6}, {"member": "α-cristobalite SiO₂(101) with 4.9 single silanols per nm²", "note": "2p3/2 of Si in C2H6NSi, bonded to H, N and C, and to O of the surface; its own record has a doubt; its sort is unchecked against measurements", "r²SCAN": 107.54, "HSE06": 107.6, "PBEsol": 107.45}], "agreement": {"margin": 0.1, "all methods": {"on_each_member's_sign": {"agree": 2, "disagree": 0}, "on_each_pair's_order": {"agree": 1, "disagree": 0}}, "HSE06 against r²SCAN": {"on_each_member's_sign": {"agree": 2, "disagree": 0}, "on_each_pair's_order": {"agree": 1, "disagree": 0}, "mean_difference": 0.06, "mean_absolute_difference_as_percent_of_the_mean_size": 0.1, "mean_absolute_difference_in_changes_between_members_as_percent_of_their_mean_size": 0.0}, "PBEsol against r²SCAN": {"on_each_member's_sign": {"agree": 2, "disagree": 0}, "on_each_pair's_order": {"agree": 1, "disagree": 0}, "mean_difference": -0.095, "mean_absolute_difference_as_percent_of_the_mean_size": 0.1, "mean_absolute_difference_in_changes_between_members_as_percent_of_their_mean_size": 6.3}}}, {"quantity": "N 1s binding energy from the clean face's vacuum level, in eV", "methods_and_checks": ["Plane-wave PAW DFT in VASP 6.6.1, as the difference of total energies with and without a core hole, corrected on a surface for the hole's periodic images. Each functional takes the same structure, which r²SCAN+rVV10 in our DFT code relaxed, mostly from a learned potential's proposal. Each element's binding energies are tied to one measured line, so the functionals' agreement on their size shows little, and it's their changes between members that test them. The runs have a frozen core, and on our test molecules r²SCAN's 2p shifts of Al, Si, P and S were on average 6 to 7% larger than all-electron PySCF's, by up to 0.6 eV, and some metals' were off by as large a share or more. A small shift whose initial- and final-state parts nearly cancel can be off by a larger one. A member with unlike atoms of an element gives the sort that its note names. Unless the quantity names an element, that atom can be of another element from one member to the next, as the one that binds comes first. Outside metals each face has its own zero, its vacuum level, so a change of binding energy between faces includes that of their potentials, and spectra wouldn't show it as it stands. Members can differ in their site and coverage, and their own records have the known errors."], "members": [{"member": "amorphous SiO₂ with 4.1 OH per nm²", "note": "1s of N in C2H6NSi, bonded to 2 C and Si; its own record has a doubt; its sort is unchecked against measurements", "r²SCAN": 404.6, "HSE06": 404.62, "PBEsol": 404.76}, {"member": "α-cristobalite SiO₂(101) with 4.9 single silanols per nm²", "note": "1s of N in C2H6NSi, bonded to 2 C and Si; its own record has a doubt; its sort is unchecked against measurements", "r²SCAN": 404.43, "HSE06": 404.48, "PBEsol": 404.61}], "agreement": {"margin": 0.1, "all methods": {"on_each_member's_sign": {"agree": 2, "disagree": 0}, "on_each_pair's_order": {"agree": 1, "disagree": 0}}, "HSE06 against r²SCAN": {"on_each_member's_sign": {"agree": 2, "disagree": 0}, "on_each_pair's_order": {"agree": 1, "disagree": 0}, "mean_difference": 0.035, "mean_absolute_difference_as_percent_of_the_mean_size": 0.0, "mean_absolute_difference_in_changes_between_members_as_percent_of_their_mean_size": 17.6}, "PBEsol against r²SCAN": {"on_each_member's_sign": {"agree": 2, "disagree": 0}, "on_each_pair's_order": {"agree": 1, "disagree": 0}, "mean_difference": 0.17, "mean_absolute_difference_as_percent_of_the_mean_size": 0.0, "mean_absolute_difference_in_changes_between_members_as_percent_of_their_mean_size": 11.8}}}, {"quantity": "C 1s binding energy from the clean face's vacuum level, in eV", "methods_and_checks": ["Plane-wave PAW DFT in VASP 6.6.1, as the difference of total energies with and without a core hole, corrected on a surface for the hole's periodic images. Each functional takes the same structure, which r²SCAN+rVV10 in our DFT code relaxed, mostly from a learned potential's proposal. Each element's binding energies are tied to one measured line, so the functionals' agreement on their size shows little, and it's their changes between members that test them. The runs have a frozen core, and on our test molecules r²SCAN's 2p shifts of Al, Si, P and S were on average 6 to 7% larger than all-electron PySCF's, by up to 0.6 eV, and some metals' were off by as large a share or more. A small shift whose initial- and final-state parts nearly cancel can be off by a larger one. A member with unlike atoms of an element gives the sort that its note names. Unless the quantity names an element, that atom can be of another element from one member to the next, as the one that binds comes first. Outside metals each face has its own zero, its vacuum level, so a change of binding energy between faces includes that of their potentials, and spectra wouldn't show it as it stands. Members can differ in their site and coverage, and their own records have the known errors."], "members": [{"member": "amorphous SiO₂ with 4.1 OH per nm²", "note": "1s of C in C2H6NSi, bonded to 3 H and N; its own record has a doubt; its sort is unchecked against measurements", "r²SCAN": 291.38, "HSE06": 291.4, "PBEsol": 291.33}, {"member": "α-cristobalite SiO₂(101) with 4.9 single silanols per nm²", "note": "1s of C in C2H6NSi, bonded to 3 H and N; its own record has a doubt; its sort is unchecked against measurements", "r²SCAN": 291.39, "HSE06": 291.41, "PBEsol": 291.35}], "agreement": {"margin": 0.1, "all methods": {"on_each_member's_sign": {"agree": 2, "disagree": 0}, "on_each_pair's_order": {"agree": 0, "disagree": 0, "too_close_to_tell": 1}}, "HSE06 against r²SCAN": {"on_each_member's_sign": {"agree": 2, "disagree": 0}, "on_each_pair's_order": {"agree": 0, "disagree": 0, "too_close_to_tell": 1}, "mean_difference": 0.02, "mean_absolute_difference_as_percent_of_the_mean_size": 0.0, "mean_absolute_difference_in_changes_between_members_as_percent_of_their_mean_size": null}, "PBEsol against r²SCAN": {"on_each_member's_sign": {"agree": 2, "disagree": 0}, "on_each_pair's_order": {"agree": 0, "disagree": 0, "too_close_to_tell": 1}, "mean_difference": -0.045, "mean_absolute_difference_as_percent_of_the_mean_size": 0.0, "mean_absolute_difference_in_changes_between_members_as_percent_of_their_mean_size": null}}}, {"quantity": "shift from the substrate's own line, of a surface atom that the species has changed, in eV", "methods_and_checks": ["Plane-wave PAW DFT in VASP 6.6.1, as the difference of total energies with and without a core hole, corrected on a surface for the hole's periodic images. Each functional takes the same structure, which r²SCAN+rVV10 in our DFT code relaxed, mostly from a learned potential's proposal. Each element's binding energies are tied to one measured line, so the functionals' agreement on their size shows little, and it's their changes between members that test them. The runs have a frozen core, and on our test molecules r²SCAN's 2p shifts of Al, Si, P and S were on average 6 to 7% larger than all-electron PySCF's, by up to 0.6 eV, and some metals' were off by as large a share or more. A small shift whose initial- and final-state parts nearly cancel can be off by a larger one. A member with unlike atoms of an element gives the sort that its note names. Unless the quantity names an element, that atom can be of another element from one member to the next, as the one that binds comes first. Outside metals each face has its own zero, its vacuum level, so a change of binding energy between faces includes that of their potentials, and spectra wouldn't show it as it stands. Members can differ in their site and coverage, and their own records have the known errors."], "members": [{"member": "amorphous SiO₂ with 4.1 OH per nm²", "note": "1s of surface O bonded to Si, and to Si of the species; its own record has a doubt; its sort is unchecked against measurements", "r²SCAN": 0.26, "HSE06": 0.26, "PBEsol": 0.28}, {"member": "α-cristobalite SiO₂(101) with 4.9 single silanols per nm²", "note": "1s of surface O bonded to Si, and to Si of the species; its own record has a doubt; its sort is unchecked against measurements", "r²SCAN": 0.28, "HSE06": 0.26, "PBEsol": 0.29}], "agreement": {"margin": 0.1, "all methods": {"on_each_member's_sign": {"agree": 2, "disagree": 0}, "on_each_pair's_order": {"agree": 0, "disagree": 0, "too_close_to_tell": 1}}, "HSE06 against r²SCAN": {"on_each_member's_sign": {"agree": 2, "disagree": 0}, "on_each_pair's_order": {"agree": 0, "disagree": 0, "too_close_to_tell": 1}, "mean_difference": -0.01, "mean_absolute_difference_as_percent_of_the_mean_size": 3.7, "mean_absolute_difference_in_changes_between_members_as_percent_of_their_mean_size": null}, "PBEsol against r²SCAN": {"on_each_member's_sign": {"agree": 2, "disagree": 0}, "on_each_pair's_order": {"agree": 0, "disagree": 0, "too_close_to_tell": 1}, "mean_difference": 0.015, "mean_absolute_difference_as_percent_of_the_mean_size": 5.6, "mean_absolute_difference_in_changes_between_members_as_percent_of_their_mean_size": null}}}]}